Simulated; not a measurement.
{"formula": "Mg3PdGa3Si2", "space_group": "P-62m", "property": "optical response and colour of a metal", "method": {"name": "r²SCAN", "program": "dft", "known_error": "In our tests on 21 metals, its reflectance near 633 nm missed the measured one by 4 percentage points in the median, but by 19 to 28 in copper, TiN and AuAl₂, and in an earlier test by 38 in VN."}, "notes": ["The spectrum is that of independent particles, without local fields or spin–orbit coupling. The free electrons' damping isn't calculated, but taken as 0.1 eV. The transitions between bands are smeared by 0.1 eV, and their lifetimes, which would smooth peaks and dips, are left out.", "A reflectance is a flat surface's at normal incidence, and the colour is that of its mirror reflection in daylight. They and ε are means over polarisations. The film is free-standing and has that mean ε, and the sunlight is AM1.5G. The sphere is far smaller than the wavelength, and a value for a range is a mean over photon energy. The dip is the lowest clear local minimum from 390 to 750 nm, and its place is only rough.", "The lowest plasmon is taken as the first energy at which ε₁ rises through zero with an ε₂ under 2, or under 5 if that zero is sharp. The strongest peak of energy loss can lie far higher. Over 8 eV ε₁ often grazes zero, so the plasmon can be many eV wide, and another zero could have counted. Its energy hasn't been tested against measurement."], "values": {"unscreened_plasma_energy_of_free_electrons_eV": 4.65, "least_unscreened_plasma_energy_over_polarisations_eV": 4.22, "polarisation_of_plasmon_and_onset": "along c", "lowest_plasmon_eV": 15.18, "interband_onset_eV": null, "reflectance_percent": {"450 nm": 60, "550 nm": 57, "633 nm": 64, "650 nm": 64}, "permittivity_at_633_nm": {"ε1": 3.5, "ε2": 36}, "dip_in_reflectance": {"wavelength_nm": 540, "reflectance_percent": 57}, "interband_ε2": {"0.5 eV": 5.4, "0.75 eV": 21, "1 eV": 40, "1.25 eV": 31, "1.5 eV": 34, "2 eV": 34, "3 eV": 27, "5 eV": 6.1}, "colour_CIELAB": {"L*": 81, "a*": 4, "b*": -1, "C*": 4}, "sunlight_absorbed_by_an_opaque_piece_percent": 39, "daylight_through_a_10_nm_film_percent": 13, "width_of_hyperbolic_range_eV": 0.0, "absorption_of_a_small_sphere_in_water_um2_per_um3": {"400 to 700 nm": 9.3, "700 to 1350 nm": 3.0}, "mean_interband_ε2_from_800_to_2500_nm": 28}, "structure": {"cell": {"a": 6.675, "c": 3.982}, "sites": [["Mg", "3f", 0.4056, 0, 0], ["Pd", "1a", 0, 0, 0], ["Ga", "3g", 0.7462, 0, 0.5], ["Si", "2d", "1/3", "2/3", 0.5]], "relaxed_in": "r²SCAN", "starting_structure": "a calculated one from the Alexandria database"}, "ground_state": {"method": "r²SCAN", "program": "dft", "energy_above_hull_meV_per_atom": 32, "magnetic_order": "none"}, "notes_on_the_results": {"notes": ["The free electrons' plasma energy is 4.65 eV (4.2 across c and 5.4 along c). The plasmon is given for light polarised along c, where the crystal conducts best. That polarisation's ε₁ first rises through zero at 0.70 eV, but with an ε₂ of 28 that is too damped to count as a plasmon. The lowest zero that is sharp, or has little loss, is the plasmon at 15.18 eV.", "Up to 8 eV, the mean ε₂ of the transitions between bands has local peaks of 40 at 1.0 eV and 36 at 1.8 eV. For light polarised along c, the ε₂ of the transitions between bands is already over 1 at 0.3 eV, the lowest energy that is looked at, so no onset is given. A clear window, in which it stays under 1 just above the plasmon, is looked for only where the plasmon lies under 5 eV.", "At 633 nm, by axis, ε is 10 + 47i across c and −9.3 + 14i along c.", "The absorption of a small sphere of it in water has no strong, clear peak between 0.5 and 5 eV, but rises to 62 μm² per μm³ by 5 eV. The sphere's plasmon needs ε₁ near −3.5 and a small ε₂.", "From 1.21 eV to 2.32 eV, ε₁ is negative for one polarisation and positive for another, and that is the widest of several such stretches. But to count as hyperbolic it has to be larger in size than ε₂ in both, and no such range is 0.05 eV wide. Within that stretch it comes nearest at 1.66 eV, where ε is 26 + 38i across c and −18 + 27i along c."]}, "run_times": {"this_property": ["r²SCAN single point with independent-particle optics (9 atoms, 539 k-points, 99 bands, k·p interpolation between the k-points): 96 s on 4 vCPUs (AMD EPYC)."]}}